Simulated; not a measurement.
{"material": "amorphous Ge₃₂Te₆₈", "family": "selector and phase-change alloys", "design": {"base": "Te", "second": "Ge", "second_percent": 32, "third": null, "third_percent": 0, "fourth": null, "fourth_percent": 0}, "nominal_atomic_percent": {"Ge": 32.0, "Te": 68.0}, "method": "One cell of this glass, which learned potentials quenched from the melt and DFT then relaxed. One cell's values scatter about the glass's. The melts were cooled under a load, which was chosen to bring six trial glasses near their measured densities. So fast a quench leaves more disorder than a real glass has, and the composition may really crystallise or unmix. VASP then calculated the cells in r²SCAN+rVV10 at one k-point, without spin. A cell counts as relaxed if no force is over 0.15 eV/Å. A learned potential proposes how the ions follow a strain or a field, and directions in which it slides are pinned. That can leave one cell's modulus a fifth too high. The moduli are Voigt's averages, an upper bound. Neighbours are counted within 0.4 Å of the sum of their covalent radii but not across four-membered rings, and their means are over the atoms. The mean bond length averages each kind of bond's median. The formation energy is from the elements' crystals and molecules, whose runs had their own cutoff and k-meshes, with no correction. The electrons' responses are plain r²SCAN's. The spectrum is of independent electrons on a finer mesh, with the empty bands raised by HSE06's shift. Tauc's line is fitted where α is 100,000 to 400,000 per cm. The index is at 1550 nm, from that spectrum alone. The index leaves out the defects' absorption, below the Tauc gap or under 0.25 eV in r²SCAN. A nearly gapless cell's index can be a fifth from the others'.", "check_against_measurements": {"summary": "Against measurements on chalcogenide films and glasses, this method's mean error, and its root-mean-square error in a change, were: density 3% low and 4% (32 cases, and 1 with no value); Young's modulus 14% low and 20% (32 cases); index 7% high and 11% (18 cases); dielectric constant κ 4% high and 24% (8 cases, and 2 with no value); Tauc gap 22% low and 29% (27 cases). Over amorphous materials of all sorts, they were 1% high and 2% for 50 bond lengths, and 1% high and 13% for 53 coordination numbers. Between like materials the Tauc gap did no better than predicting no change. There were too few cases to judge dielectric constant κ. No formation energy or thermal conductivity was compared.", "properties": {"density": {"bar": "met", "least_change_taken_as_resolved": "10%"}, "Young's modulus": {"bar": "missed, with an error in a change of 20%, against a bar of 13% and 44% for predicting no change", "least_change_taken_as_resolved": "22%"}, "refractive index": {"bar": "missed, with an error in a change of 11%, against a bar of 3.5% and 22% for predicting no change", "least_change_taken_as_resolved": "13%"}, "mean bond length": {"bar": "missed, with an error in a change of 2.7% among films, against a bar of 2% and 22% for predicting no change", "least_change_taken_as_resolved": "4%"}, "mean coordination number": {"bar": "missed, with an error in a change of 13% (15% among films), against a bar of 10% and 69% for predicting no change", "least_change_taken_as_resolved": "17%"}}, "failed": {"Tauc gap, between like materials": "an error in a change of 29%, against a bar of 9% and 24% for predicting no change"}}, "atoms_in_the_cell": {"Ge": 32, "Te": 68}, "density_g_per_cm3": 5.273, "youngs_modulus_gpa": 20.117, "mean_coordination": 2.72, "mean_bond_length_angstrom": 2.665, "formation_energy_ev_per_atom": 0.059, "static_dielectric_constant": 23.673, "refractive_index": 4.376, "tauc_gap_ev": 0.528, "bulk_modulus_gpa": 15.441, "shear_modulus_gpa": 7.841, "electronic_dielectric_constant": 14.404, "hse06_gap_between_levels_at_gamma_ev": 0.775, "failures": [], "structure_from_the_learned_potential": {"cubic_cell_side_angstrom": 15.008, "positions_angstrom": {"Ge": [[1.095, 4.675, 8.051], [14.439, 14.428, 14.831], [13.588, 14.565, 6.75], [5.39, 4.725, 5.001], [10.976, 3.905, 12.58], [9.012, 1.258, 14.979], [8.407, 6.688, 3.322], [6.605, 0.493, 11.575], [0.688, 2.61, 1.6], [6.072, 11.624, 1.071], [10.35, 1.588, 11.691], [9.549, 7.836, 11.666], [4.134, 10.289, 4.608], [11.09, 2.162, 7.282], [11.5, 10.544, 9.343], [8.992, 10.296, 2.746], [13.823, 3.174, 10.513], [13.125, 9.198, 13.095], [8.49, 2.834, 3.739], [12.533, 12.365, 12.015], [2.306, 14.069, 5.402], [11.042, 11.95, 5.364], [2.766, 10.078, 13.086], [3.749, 14.746, 9.034], [0.099, 5.453, 13.509], [4.768, 7.727, 11.128], [4.043, 3.068, 3.64], [3.574, 7.129, 6.509], [0.53, 11.019, 5.39], [1.017, 7.065, 4.309], [6.078, 8.058, 13.165], [10.705, 5.533, 6.02]], "Te": [[5.388, 0.922, 4.301], [1.656, 0.81, 0.005], [14.845, 13.704, 4.548], [13.224, 5.517, 9.418], [3.385, 14.16, 2.953], [0.307, 8.425, 2.213], [10.123, 14.54, 13.369], [5.875, 13.962, 7.683], [10.934, 3.425, 4.482], [11.37, 9.229, 2.538], [6.966, 8.667, 2.397], [4.397, 1.61, 10.768], [14.453, 5.011, 4.703], [12.2, 12.043, 3.084], [8.599, 11.086, 5.229], [13.119, 2.863, 1.473], [12.769, 7.046, 5.708], [1.285, 2.758, 9.994], [3.63, 10.007, 10.635], [10.951, 14.237, 6.547], [12.174, 1.197, 9.796], [10.08, 8.397, 9.171], [8.081, 9.696, 12.764], [10.579, 6.503, 2.033], [13.799, 6.029, 0.817], [3.611, 6.793, 3.884], [6.212, 12.916, 11.88], [8.754, 0.485, 2.472], [10.667, 4.601, 8.521], [0.611, 8.592, 13.728], [8.672, 12.286, 1.092], [3.858, 4.751, 7.512], [1.705, 4.897, 0.825], [2.887, 11.78, 6.584], [11.947, 11.227, 14.364], [5.237, 13.861, 14.802], [1.918, 10.719, 3.034], [1.825, 13.549, 10.351], [3.118, 5.782, 11.726], [11.609, 7.09, 13.131], [2.59, 12.545, 14.054], [10.359, 12.59, 10.523], [5.566, 12.461, 3.693], [7.016, 4.646, 2.456], [12.589, 0.113, 1.511], [1.519, 2.428, 4.079], [2.459, 1.021, 7.136], [4.142, 3.241, 1.02], [7.133, 12.108, 9.286], [7.01, 5.792, 13.993], [13.982, 14.513, 12.269], [13.568, 3.067, 13.127], [1.287, 6.715, 9.892], [4.258, 8.815, 14.845], [1.156, 8.201, 6.681], [12.603, 10.525, 6.955], [6.632, 1.707, 13.91], [5.333, 8.874, 7.32], [8.213, 5.525, 11.532], [8.415, 1.353, 9.944], [8.484, 6.826, 5.925], [14.745, 12.912, 8.562], [14.961, 11.867, 0.068], [10.017, 3.639, 0.044], [7.14, 2.571, 5.958], [6.453, 7.191, 9.227], [13.777, 10.229, 10.728], [13.761, 2.164, 6.743]]}}, "structure_relaxed_by_dft": {"cubic_cell_side_angstrom": 15.131, "positions_angstrom": {"Ge": [[1.134, 4.903, 8.139], [14.265, 14.478, 0.184], [13.567, 14.647, 6.846], [5.435, 4.88, 5.005], [11.045, 4.066, 12.783], [8.954, 1.372, 0.01], [8.497, 6.752, 3.233], [6.717, 0.482, 11.667], [0.594, 2.51, 1.861], [5.962, 11.622, 1.25], [10.4, 1.702, 11.86], [9.819, 7.767, 11.729], [4.039, 10.461, 4.677], [11.168, 2.075, 7.752], [11.764, 10.463, 9.4], [9.028, 10.422, 2.664], [14.041, 3.294, 10.686], [13.53, 9.195, 12.751], [8.456, 2.887, 3.829], [13.399, 12.519, 11.629], [2.24, 14.205, 5.673], [11.079, 12.051, 5.431], [2.894, 10.265, 13.069], [3.616, 14.823, 9.246], [0.213, 5.487, 13.685], [4.884, 7.944, 11.056], [4.091, 3.075, 3.806], [3.598, 7.286, 6.446], [0.427, 11.138, 5.187], [1.007, 7.048, 4.246], [6.243, 8.212, 13.081], [10.82, 5.458, 5.993]], "Te": [[5.373, 1.0, 4.784], [1.485, 0.461, 0.544], [14.941, 13.896, 4.642], [13.324, 5.577, 9.554], [3.491, 14.276, 3.292], [0.352, 8.369, 2.072], [10.183, 14.812, 13.578], [5.681, 14.093, 7.756], [10.951, 3.458, 4.331], [11.412, 9.339, 2.472], [6.962, 8.774, 2.556], [4.391, 1.472, 11.01], [14.619, 4.999, 4.842], [12.345, 12.111, 3.199], [8.666, 11.105, 5.19], [13.162, 2.878, 1.496], [12.798, 7.048, 5.634], [1.404, 2.954, 10.082], [3.675, 10.189, 10.577], [10.941, 14.373, 6.548], [12.38, 1.24, 10.071], [10.183, 8.428, 9.195], [8.413, 9.637, 12.887], [10.438, 6.794, 1.591], [14.052, 6.021, 0.877], [3.608, 6.809, 3.828], [6.464, 12.982, 11.795], [8.525, 0.559, 2.52], [10.813, 4.645, 8.607], [0.792, 8.732, 13.764], [8.548, 12.317, 0.921], [3.915, 4.935, 7.558], [1.843, 4.591, 0.836], [2.696, 11.797, 6.675], [12.354, 11.371, 13.92], [5.073, 13.652, 14.789], [1.945, 10.867, 2.919], [1.588, 13.696, 10.556], [3.338, 5.933, 11.709], [11.967, 7.077, 13.164], [2.571, 12.654, 14.128], [10.798, 12.455, 10.767], [5.644, 12.597, 3.975], [7.034, 4.705, 2.467], [12.483, 0.179, 1.903], [1.532, 2.516, 4.332], [2.234, 1.043, 7.434], [4.161, 2.847, 1.177], [7.309, 12.386, 9.223], [6.801, 5.776, 13.774], [14.025, 14.892, 12.765], [13.727, 3.211, 13.321], [1.276, 6.842, 10.11], [4.544, 9.172, 14.802], [1.167, 8.339, 6.553], [12.7, 10.623, 6.938], [6.67, 1.814, 13.932], [5.433, 9.025, 7.146], [8.349, 5.514, 11.517], [8.523, 1.423, 10.032], [8.684, 6.888, 5.851], [14.861, 12.93, 8.629], [14.503, 11.864, 0.482], [10.088, 3.715, 0.123], [7.204, 2.805, 6.134], [6.547, 7.426, 9.13], [14.134, 9.696, 10.249], [13.755, 2.128, 6.886]]}}, "run_times": ["melt and quench on a learned NEP in LAMMPS, and an anneal on PET-MAD-S 1.6, 6 runs (100 atoms): 1,688 to 1,781 s each on 4 vCPUs (AMD EPYC).", "r²SCAN+rVV10 relaxation in VASP, 6 runs (100 atoms): 797 to 2,290 s each on 16 vCPUs (AMD EPYC, Intel Xeon).", "r²SCAN response to a field in VASP, with no result, 2 runs: 4,259 to 9,806 s each on 16 vCPUs (AMD EPYC, Intel Xeon).", "r²SCAN+rVV10 elastic constants in VASP, 6 runs (100 atoms): 822 to 1,827 s each on 16 vCPUs (AMD EPYC, Intel Xeon).", "HSE06 levels in VASP, 4 runs (100 atoms): 143 to 244 s each on 16 vCPUs (AMD EPYC, Intel Xeon).", "r²SCAN optical spectrum in VASP, 4 runs (100 atoms): 367 to 721 s each on 16 vCPUs (AMD EPYC, Intel Xeon).", "r²SCAN response to a field in VASP, 2 runs (100 atoms): 1,890 to 2,970 s each on 16 vCPUs (AMD EPYC, Intel Xeon).", "r²SCAN+rVV10 force constants in VASP, 2 runs (100 atoms): 653 to 911 s each on 16 vCPUs (AMD EPYC, Intel Xeon)."]}